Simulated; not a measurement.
{"formula": "SrAg2VS4", "space_group": "I222", "property": "Bader charges", "method": {"name": "r²SCAN, with Bader's analysis of the density", "program": "our DFT code", "known_error": "In our tests on over 100 crystals, our DFT code's and VASP's mean charges of an element differed by 0.01 e in the median, and by about 0.3 e at most, in perchlorates, where our DFT code's match a calculation with all the electrons."}, "notes": ["A Bader charge is not an oxidation state: in a salt it's usually smaller, and in an alloy it also counts how the atoms share the space.", "Our own script averages the atoms' charges, and gives any maximum of the density on a bond between two like atoms of a non-metal or metalloid to those atoms.", "Electrons between the atoms, as in an electride, count as an atom's unless the density has a maximum there.", "The remaining notes are on the crystal's structure and ground state.", "Without a U, r²SCAN can turn an insulating sulfide or selenide with moments into a metal, as r²SCAN did GaV₄S₈ in our tests, though most such metals had no gap in HSE06 either.", "r²SCAN can give a metal moments that are too large, or that the real one lacks, and can choose the wrong order."], "values": {"mean_charges_e": {"Ag": 0.42, "Sr": 1.59, "V": 1.56, "S": -1.0}, "mean_basin_volumes_Å3": {"Ag": 20.2, "Sr": 19.4, "V": 10.3, "S": 26.8}}, "structure": {"cell": {"a": 6.669, "b": 6.941, "c": 7.666}, "sites": [["Ag", "4i", 0, 0, 0.3054], ["Sr", "2b", 0.5, 0, 0], ["V", "2d", 0, 0.5, 0], ["S", "8k", 0.1875, 0.3057, 0.8346]], "relaxed_in": "r²SCAN", "starting_structure": "a calculated one from the Alexandria database"}, "ground_state": {"method": "r²SCAN", "program": "our DFT code", "energy_above_hull_meV_per_atom": 50, "magnetic_order": "ferromagnetic"}, "notes_on_the_results": {"notes": ["The remaining notes are on the crystal's structure and ground state.", "The crystal's relaxation began in space group I-42m with 8 atoms in the primitive cell, and didn't keep that symmetry.", "The ground state's Fermi level lies about 0.5 eV below a gap of about 0.4 eV, with 1 hole between them for every 8 atoms."]}, "run_times": {"this_property": ["Our DFT code, r²SCAN single point with Bader charges (32 atoms, 128 k-points, spin-polarised): 5.0 min on 16 vCPUs (AMD EPYC)."]}}